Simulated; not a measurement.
{"formula": "KLiTlI3", "space_group": "P2_1/m", "property": "relaxed structure and formation energy", "method": {"name": "r²SCAN+rVV10", "program": "our DFT code"}, "notes": ["A learned potential took the relaxation's first steps, and DFT finished it. No distortion of lower symmetry was looked for, except any that an order of spins or orbitals brings, so the crystal may be unstable against one.", "The values with spin–orbit coupling rest on a further run, with no atom moved. All the others leave it out. In our tests on six compounds, our DFT code and VASP differed by 0.01 eV per atom on average in the coupling's effect on the formation energy.", "The hull is built from a list of measured and predicted phases of these elements, in the same method. Most of those were relaxed by a learned potential and then loosely by DFT, which in a few left the potential's cell as it was.", "Without spin–orbit coupling, which lowers free atoms of Tl, Pb, Bi and Po, the cohesive energy is too high.", "A label such as I1 counts that element's sites, in the structure's order.", "The formation energy is relative to bcc K, bcc Li, hcp Tl and solid I₂.", "Our list of phases has no other structure of this formula, so none was compared.", "Without spin–orbit coupling, the gap in r²SCAN+rVV10 of a halide of Tl or Pb is typically about 10% too narrow.", "With spin–orbit coupling a gap in r²SCAN+rVV10 is usually too narrow, so it needn't be nearer the real one than the gap without."], "structure": {"cell": {"a": 10.291, "b": 4.652, "c": 10.433, "beta": 99.87}, "sites": [["K", "2e", 0.165, 0.25, 0.2083], ["Li", "2e", 0.0884, 0.25, 0.6007], ["Tl", "2e", 0.6462, 0.25, 0.1558], ["I", "2e", 0.0993, 0.25, 0.8605], ["I", "2e", 0.5947, 0.25, 0.8309], ["I", "2e", 0.8186, 0.25, 0.5009]], "relaxed_in": "r²SCAN+rVV10", "before_relaxation": {"source": "a calculated one from the Alexandria database", "space_group": "P2_1/m", "cell": {"a": 10.486, "b": 4.763, "c": 10.757, "beta": 98.48}, "sites": [["K", "2e", 0.1629, 0.25, 0.1976], ["Li", "2e", 0.0859, 0.25, 0.5963], ["Tl", "2e", 0.6443, 0.25, 0.1599], ["I", "2e", 0.0996, 0.25, 0.8514], ["I", "2e", 0.5981, 0.25, 0.8423], ["I", "2e", 0.8228, 0.25, 0.5011]]}}, "values": {"formation_energy_eV_per_atom": -1.222, "energy_above_hull_meV_per_atom": 40, "cohesive_energy_eV_per_atom": 2.76, "band_gap_eV": 3.65, "gap_is_direct": false, "least_direct_gap_eV": 3.71, "density_g_per_cm3": 4.26, "volume_Å3_per_atom": 41.01, "magnetic_order": "none", "formation_energy_with_spin_orbit_eV_per_atom": -1.184, "band_gap_with_spin_orbit_eV": 3.26, "least_direct_gap_with_spin_orbit_eV": 3.32, "dimensions_of_bonding": 3, "is_polar": false, "nearest_neighbours_Å": {"Li–I": 2.69, "Tl–I": 3.34, "K–I": 3.47}, "neighbours": {"K": "7 I at 3.47 to 3.80 Å", "Li": "4 I (1 at 2.69 and 3 at 2.79 Å) [LiI₄ tetrahedron, angles 104 to 115°]", "Tl": "6 I at 3.34 to 3.73 Å [TlI₆ octahedron, uneven bonds, angles 79 to 101°]", "I1": "1 Li at 2.69 Å, 2 Tl at 3.53 Å and 3 K (2 at 3.56 and 1 at 3.57 Å)", "I2": "3 Tl (1 at 3.34 and 2 at 3.42 Å) and 2 K at 3.47 Å", "I3": "3 Li at 2.79 Å, 1 Tl at 3.73 Å and 2 K at 3.80 Å"}, "shortest_distances_of_other_pairs_Å": {"Li–Li": 3.44}, "lowest_mixture_of_other_formulas": [{"formula": "K2LiI3", "space_group": "Pnma", "share_of_atoms": 0.5, "formation_energy_eV_per_atom": -1.585, "structure_is_from": "Alexandria"}, {"formula": "TlI", "space_group": "Cmcm", "share_of_atoms": 0.333, "formation_energy_eV_per_atom": -0.724, "structure_is_from": "the Materials Project"}, {"formula": "LiI", "space_group": "Fm-3m", "share_of_atoms": 0.167, "formation_energy_eV_per_atom": -1.365, "structure_is_from": "the Materials Project"}], "energy_above_that_mixture_meV_per_atom": 40}, "notes_on_the_results": {"notes": ["Through its 4 I, Li shares edges with 2 Li and 2 Tl, and corners with 2 Li (Li–I–Li 113°) and 1 Tl. Through its 6 I, Tl shares edges with 2 Li and 4 Tl, and a corner with 1 Li. That count leaves out K.", "No moments survive from a start with parallel spins.", "The band gap is indirect, from the zone-boundary point k = (0.5, 0, 0) to the zone-boundary point k = (0.5, 0, −0.5). The least direct gap lies at the zone-boundary point k = (0.5, 0, −0.5). Here k is in the reciprocal axes of the conventional cell."], "on_the_method": {"known_error": "On compounds with a large volume per atom in our tests, it missed measured formation enthalpies by 0.06 eV per atom and volumes by 1.7% on average. Its competing phases and elements may have used any of our builds. Put on one zero, their energies agreed within 0.13 meV per atom in nine of ten, but about one magnetic run in fifty ended in another state."}}, "run_times": {"relaxation_and_ground_state": ["The learned potential PET-MAD, first guess at the structure, which DFT may not use (12 atoms): 15 s on 4 vCPUs (AMD EPYC).", "Our DFT code, r²SCAN+rVV10 single point, 2 runs (12 atoms): 19 s (12 k-points) and 22 s (24 k-points, spin-polarised) on 4 vCPUs (Intel Xeon).", "Our DFT code, r²SCAN+rVV10 relaxation, 2 runs (12 atoms): 10 s (72 k-points, 2 steps) and 11 s (24 k-points, 10 steps) on 16 vCPUs.", "Our DFT code, r²SCAN+rVV10 single point with band energies, 2 runs (12 atoms, 24 k-points): 10 s (bands at 35 k-points) and 19 s (bands at 73 k-points) on 16 vCPUs (Intel Xeon).", "Our DFT code, r²SCAN+rVV10+SOC single point with band energies, 2 runs (12 atoms, 12 k-points): 9 s (bands at 13 k-points) and 15 s (with a search for the band edges over many further k-points) on 16 vCPUs.", "Together these used 23 vCPU-minutes."]}}